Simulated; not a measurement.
{"formula": "FeNi12Si3", "space_group": "P4/mmm", "property": "magnetic moments under pressure", "method": {"name": "r²SCAN, from cells of slightly less and more volume with the shape and atoms relaxed, at 0 K", "program": "dft", "known_error": "In our tests of r²SCAN on three strongly magnetic metals, the net moment's fall with pressure was within 12% of the measured one in two of them, but three times too small in YFe₂, and in 29 crystals whose d ln m/d ln V was 1 or more, another meta-GGA found no magnetic order in half, and typically differed by a factor of two in the rest."}, "notes": ["The remaining notes are on the crystal's structure and ground state.", "r²SCAN puts the magnetic metals Cr, Fe and Co too low in energy beside many of their compounds, so one that has been made can seem unstable, most of all where that element is among its competing phases.", "r²SCAN can give a metal moments that are too large, or that the real one lacks, and can choose the wrong order."], "caution": "The crystal's structure or ground state is in some doubt; see the notes after the results.", "values": {"log_moment_slope_with_log_volume": 0.65, "hydrostatic_bulk_modulus_GPa": 231}, "structure": {"cell": {"a": 3.482, "c": 13.887}, "sites": [["Fe", "1a", 0, 0, 0], ["Ni", "1c", 0.5, 0.5, 0], ["Ni", "1d", 0.5, 0.5, 0.5], ["Ni", "2h", 0.5, 0.5, 0.2522], ["Ni", "4i", 0, 0.5, 0.1273], ["Ni", "4i", 0, 0.5, 0.3757], ["Si", "1b", 0, 0, 0.5], ["Si", "2g", 0, 0, 0.2515]], "relaxed_in": "r²SCAN", "starting_structure": "a calculated one from the Alexandria database"}, "ground_state": {"method": "r²SCAN", "program": "dft", "energy_above_hull_meV_per_atom": 12, "magnetic_order": "ferromagnetic", "kind_of_order_is_decided_in_this_method": false}, "notes_on_the_results": {"notes": ["With 2% less and more volume (steps of 0.02 in ln V), and the shape and atoms relaxed, in the same magnetic order, the pressure changes by +4.85 and −4.41 GPa, which is a bulk modulus of 231 GPa. Each 1% of volume changes a by 0.34% and c by 0.32%.", "The integral of the spin density's size, which is 0.49 μB per atom, changes by −1.30% when squeezed and by +1.31% when stretched, so d ln m/d ln V is 0.65. The net moment changes by −0.060 and +0.059 μB per formula unit.", "The remaining notes are on the crystal's structure and ground state.", "The magnetic order is undecided, since the lowest states are too close to rank with confidence."]}, "run_times": {"this_property": ["r²SCAN relaxation in a fixed cell, 5 runs (16 atoms, 512 k-points, spin-polarised): from 23 s (1 step) to 63 s (3 steps) on 16 vCPUs (Intel Xeon), summing to 3.0 min."]}}